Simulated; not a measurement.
{"formula": "Ba2SiO4", "space_group": "Pnma", "property": "dielectric response", "method": {"name": "r²SCAN perturbation theory, at 0 K", "program": "dft", "known_error": "In our tests against measurements, in r²SCAN, electronic permittivities of main-group and closed-shell compounds were typically 4% too high (65 crystals), and static ones under 20 were 4% off (85, mostly measured at room temperature)."}, "notes": ["The indices and the reflectance, at normal incidence, hold well below the gap and above the vibrations, and the polarisability is by Clausius and Mossotti's relation. A single permittivity is a mean over directions, and the single index and the reflectance follow from the mean electronic permittivity. The principal indices are listed lowest first, and the birefringence is their spread.", "Tensors have x along a and y in the plane of a and b, and a Born tensor is that of the atom at its site's listed position, with a row for each direction of the field. An element's sites are numbered in the structure's order.", "The listed frequencies are harmonic, at Γ and transverse, with each degenerate set given once. Stability away from Γ wasn't calculated.", "The remaining notes are on the crystal's structure and ground state.", "The gap in r²SCAN is typically 20 to 30% too narrow, by our tests."], "structure": {"cell": {"a": 7.521, "b": 5.802, "c": 10.257}, "sites": [["Ba", "4c", 0.0086, 0.25, 0.1943], ["Ba", "4c", 0.3389, 0.25, 0.9155], ["Si", "4c", 0.272, 0.25, 0.5794], ["O", "4c", 0.194, 0.25, 0.4291], ["O", "4c", 0.4886, 0.25, 0.584], ["O", "8d", 0.1929, 0.0189, 0.6499]], "relaxed_in": "r²SCAN", "starting_structure": "a calculated one from the Materials Project"}, "values": {"static_permittivity": 16.0, "electronic_permittivity": 3.35, "ionic_permittivity": 12.6, "refractive_index": 1.83, "principal_refractive_indices": [1.819, 1.82, 1.848], "birefringence": 0.029, "reflectance_below_the_gap": 0.086, "electronic_polarisability_Å3_per_formula_unit": 11.7, "static_permittivity_tensor": [[12.5, 0, 0], [0, 18.2, 0], [0, 0, 17.2]], "electronic_permittivity_tensor": [[3.42, 0, 0], [0, 3.31, 0], [0, 0, 3.31]], "born_charges_e": [{"site": "Ba1", "mean": 2.73, "tensor": [[2.84, 0, -0.06], [0, 2.56, 0], [-0.08, 0, 2.8]]}, {"site": "Ba2", "mean": 2.75, "tensor": [[2.97, 0, -0.03], [0, 2.7, 0], [0.02, 0, 2.57]]}, {"site": "Si", "mean": 2.86, "tensor": [[2.95, 0, 0.01], [0, 2.96, 0], [0.02, 0, 2.68]]}, {"site": "O1", "mean": -2.11, "tensor": [[-1.98, 0, -0.2], [0, -1.88, 0], [-0.18, 0, -2.47]]}, {"site": "O2", "mean": -2.05, "tensor": [[-2.82, 0, 0.04], [0, -1.64, 0], [0.02, 0, -1.69]]}, {"site": "O3", "mean": -2.09, "tensor": [[-1.98, -0.19, 0.13], [-0.21, -2.34, 0.34], [0.12, 0.35, -1.94]]}], "infrared_active_frequencies_cm-1": [58, 73, 85, 99, 100, 111, 112, 130, 150, 156, 159, 172, 173, 194, 208, 239, 344, 357, 388, 481, 484, 494, 500, 504, 824, 824, 872, 894, 906, 919, 930], "permittivity_that_each_adds": [0.72, 0.18, 1.36, 1.43, 0.5, 0.01, 0.18, 2.21, 0.96, 0.67, 0.43, 1.56, 0.66, 0.75, 0.19, 0.07, 0.0, 0.0, 0.0, 0.07, 0.09, 0.06, 0.05, 0.01, 0.02, 0.0, 0.13, 0.16, 0.16, 0.0, 0.0], "other_optical_frequencies_cm-1": [48, 58, 64, 65, 70, 81, 82, 84, 87, 90, 97, 98, 108, 118, 127, 132, 145, 146, 148, 155, 159, 166, 174, 179, 185, 192, 194, 204, 235, 341, 343, 358, 361, 365, 481, 485, 490, 493, 495, 518, 532, 823, 826, 861, 869, 894, 896, 896, 914, 933], "highest_polar_longitudinal_frequency_cm-1": 979}, "measured": ["Measured: highest zone-centre phonon 910 cm⁻¹ (powder, Raman).", "Measured: refractive index 1.83 (at 589 nm, greatest principal value, immersion).", "Measured: refractive index 1.81 (at 589 nm, least principal value)."], "ground_state": {"method": "r²SCAN", "program": "dft", "energy_above_hull_meV_per_atom": 0, "magnetic_order": "none"}, "notes_on_the_results": {"notes": ["Of the 12.6 that the ions add to the mean permittivity, 2.21 comes from the vibration at 130 cm⁻¹ (kinetic energy 79% O and 13% Ba), 1.56 from that at 172 cm⁻¹ (73% O, 16% Ba and 10% Si) and 1.43 from that at 99 cm⁻¹ (79% Ba and 15% O). The lowest vibration that adds 0.1 or more is at 58 cm⁻¹ (80% Ba and 14% O), and adds 0.72. The polar vibrations' mean frequency, weighted by what each adds and taken over inverse squares, is 115 cm⁻¹.", "The lowest optical vibration's kinetic energy is 67% Ba and 29% O, and the highest one's 54% O and 46% Si.", "The structure's symmetry forbids piezoelectricity."]}, "run_times": {"this_property": ["r²SCAN DFPT Γ-point phonons, permittivity and Born charges with their ground state (28 atoms, 24 k-points, 32-point k-mesh for the field's response in a reduced basis): 9.3 min on 16 vCPUs (AMD EPYC)."]}}